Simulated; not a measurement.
{"formula": "K2HgBr2Cl2", "space_group": "Pbam", "property": "band gap", "method": {"name": "HSE06, without phonons or spin–orbit coupling, but for the values that name the coupling", "program": "dft", "known_error": "In our tests on 150 semiconductors to which it gave 1 to 4 eV, HSE06 missed the measured gap by 0.3 eV on average, and was up to about 1 eV too narrow in ionic ones."}, "notes": ["The change that spin–orbit coupling makes to the gap is from HSE06 made self-consistent with it.", "In our tests on 16 gaps under 4 eV, HSE06 with the coupling was 0.2 eV narrower than measured on average, and it can be 1 eV narrower in an ionic crystal."], "structure": {"cell": {"a": 7.89, "b": 12.45, "c": 4.296}, "sites": [["K", "4g", 0.0985, 0.3119, 0], ["Hg", "2b", 0, 0, 0.5], ["Br", "4g", 0.2346, 0.055, 0], ["Cl", "4h", 0.1165, 0.8069, 0.5]], "relaxed_in": "r²SCAN+rVV10", "starting_structure": "a calculated one, made by putting other elements into a structure from the Materials Project or the Crystallography Open Database and relaxing it with the learned potential PET-OMat"}, "values": {"band_gap_eV": 3.28, "gap_type": "direct", "valence_top_at": "Γ", "conduction_bottom_at": "Γ", "least_direct_gap_eV": 3.28, "band_gap_with_spin_orbit_eV": 3.21, "least_direct_gap_with_spin_orbit_eV": 3.21}, "ground_state": {"method": "r²SCAN+rVV10", "program": "dft", "energy_above_hull_meV_per_atom": 2, "band_gap_eV": 2.56, "band_gap_with_spin_orbit_eV": 2.5, "magnetic_order": "none"}, "run_times": {"this_property": ["HSE06 single point with band energies (14 atoms, 30 k-points, bands at 6 k-points): 42 s on 16 vCPUs (Intel Xeon).", "HSE06 single point (14 atoms, 18 k-points): 14 s on 16 vCPUs (Intel Xeon).", "HSE06+SOC single point (14 atoms, 18 k-points): 2.6 min on 16 vCPUs (Intel Xeon).", "Together these used 57 vCPU-minutes."]}}